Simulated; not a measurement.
{"formula": "Na3SbS4", "space_group": "P-42_1c", "property": "Mössbauer parameters", "of": {"nucleus": "121Sb"}, "method": {"name": "r²SCAN", "program": "dft", "known_error": "In our tests its isomer shifts missed 16 measured ones by 0.5 mm/s on average, and its quadrupole couplings missed 83 measured ones of various elements, three of them Sb's, by 10% in the median."}, "notes": ["The parameters are for atoms at rest. Velocities are for the γ ray of 37.13 keV. The coupling is eQVzz, for the ground level's tabulated quadrupole moment Q of −543 mb (Stone, IAEA, INDC(NDS)-0833, 2021).", "The isomer shift is against InSb, from the density at the nucleus by a straight line that is fitted to the measured shifts of 16 sites. In our tests that line put InSb itself at +0.47 mm/s, and not at zero. How well it ranks similar crystals hasn't been tested.", "Spin–orbit coupling is left out, which can move the gradients at and beside Sb. In our tests it moved some heavy elements' by next to nothing, and Bi's in Bi₂Se₃ by over half.", "The remaining notes are on the crystal's structure and ground state.", "The gap in r²SCAN is typically 20 to 30% too narrow, by our tests."], "values": {"sites": {"Sb": {"isomer_shift_mm_per_s": 2.72, "quadrupole_coupling_mm_per_s": -0.31, "Vzz_1e21_V_per_m2": 0.7, "asymmetry": 0, "Vzz_axis": "along c"}}}, "structure": {"cell": {"a": 7.133, "c": 7.34}, "sites": [["Na", "2a", 0, 0, 0], ["Na", "4d", 0, 0.5, 0.0783], ["Sb", "2b", 0, 0, 0.5], ["S", "8e", 0.1702, 0.2104, 0.3191]], "relaxed_in": "r²SCAN", "starting_structure": "a measured one from the Crystallography Open Database"}, "ground_state": {"method": "r²SCAN", "program": "dft", "energy_above_hull_meV_per_atom": 0, "magnetic_order": "none"}, "notes_on_the_results": {"notes": ["By Löwdin's projections, Sb's valence shell holds 1.33 s and 2.51 p electrons, of which the p orbital along the axis of Vzz holds 0.84 electrons, and the two across it 0.84 each on average. These counts move charge from anions to cations, so they compare only between sites with like neighbours, and to about 0.03 electron. In our tests an imbalance of under 0.2 electron followed the gradient poorly. In a few test crystals an s electron was worth about −19 mm/s of shift, and a p electron +1."]}, "run_times": {"this_property": ["r²SCAN single point with electric field gradients (16 atoms, 96 k-points): 16 s on 4 vCPUs (AMD EPYC).", "r²SCAN single point (16 atoms, 96 k-points): 29 s on 4 vCPUs (AMD EPYC).", "Together these used 3.0 vCPU-minutes."]}}